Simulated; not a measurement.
{"formula": "C4H12Cl4FeN", "space_group": "Pma2", "property": "refractive index and optical absorption", "method": {"name": "r²SCAN+rVV10 by independent particles, moved to HSE06's gap, without excitons, local fields, phonons or spin–orbit coupling", "program": "dft", "known_error": "We have no test on magnets, and in our tests on 54 other crystals with direct gaps over 1.2 eV, it missed the refractive index measured below the gap by 3% on average."}, "notes": ["In a magnet one shift for all transitions is crude, and those within an ion's own shell, which colour many such crystals, are missing.", "The onsets share the error of HSE06's gap. In our tests on 44 magnetic insulators of 3d metals, HSE06 missed the measured gap, mostly an edge of absorption, by 0.7 eV on average, and was usually too wide.", "Coordinates of k are in the reciprocal axes of the conventional cell.", "The remaining notes are on the crystal's structure and ground state.", "Without a U, the gap in r²SCAN+rVV10 of a compound with moments on an open d shell can be several times too narrow.", "r²SCAN+rVV10 can choose the wrong magnetic order, or give one to a crystal that really has none."], "structure": {"cell": {"a": 13.862, "b": 6.359, "c": 6.191}, "sites": [["N", "2a", 0, 0, 0.0065], ["H", "4d", 0.035, 0.2227, 0.2472], ["H", "4d", 0.0465, 0.6862, 0.0426], ["H", "4d", 0.0634, 0.1886, 0.7644], ["H", "4d", 0.088, 0.8623, 0.2454], ["H", "4d", 0.1041, 0.9213, 0.7709], ["H", "4d", 0.1437, 0.1037, 0.9717], ["Fe", "2c", 0.25, 0.4296, 0.4133], ["C", "4d", 0.0266, 0.8176, 0.1462], ["C", "4d", 0.0841, 0.0575, 0.8674], ["Cl", "2c", 0.25, 0.0816, 0.4257], ["Cl", "2c", 0.25, 0.5212, 0.0725], ["Cl", "4d", 0.1193, 0.5498, 0.5693]], "relaxed_in": "r²SCAN+rVV10", "starting_structure": "a measured one from the Crystallography Open Database"}, "values": {"refractive_index_at_long_wavelengths": 1.64, "electronic_permittivity": 2.7, "refractive_index_at_589_nm": 1.68, "refractive_index_at_589_nm_by_polarisation": {"along a": 1.69, "along b": 1.66, "along c": 1.68}, "birefringence_at_long_wavelengths": 0.02, "birefringence_at_589_nm": 0.027, "abbe_number": 24, "onset_of_direct_absorption_at_1_per_μm_eV": 3.89, "onset_above_band_gap_eV": 0.1, "onset_of_direct_absorption_at_10_per_μm_eV": 3.95, "direct_absorption_at_589_nm_per_μm": 0, "efficiency_of_an_ideal_solar_cell_0.5_μm_thick_by_direct_absorption_percent": 0.1}, "ground_state": {"method": "r²SCAN+rVV10", "program": "dft", "energy_above_hull_meV_per_atom": 70, "magnetic_order": "antiferromagnetic"}, "notes_on_the_results": {"notes": ["Every transition is moved up by 1.47 eV, which makes the least direct gap 3.82 eV, as in HSE06. The band gap in HSE06 is 3.79 eV, and without phonons nothing is absorbed between the two.", "The transition across r²SCAN+rVV10's least direct gap, at the zone-boundary point k = (0, 0.5, 0), is forbidden or nearly so: its Kane energy 2|p|²/m is under 0.01 eV. No transition at that point up to 3.0 eV higher has a mean Kane energy of 1 eV.", "The polarisations' onsets lie close together: their spread, from where one reaches 1 per μm to where all do, is 0.03 eV.", "Up to 11 eV, the mean ε₂, smoothed by 0.1 eV, has 5 peaks, of which the lowest in energy and the most prominent are 1.8 at 4.4 eV, 1.4 at 4.9 eV, 1.7 at 6.6 eV and 1.8 at 7.4 eV.", "The remaining notes are on the crystal's structure and ground state.", "Its volume ends 8% smaller than in the measured structure from which it began. The calculation leaves out thermal and zero-point expansion."]}, "run_times": {"this_property": ["HSE06 single point with band energies (44 atoms, 18 k-points, bands at 6 k-points, spin-polarised): 71 s on 16 vCPUs (AMD EPYC).", "r²SCAN+rVV10 single point with independent-particle optics (44 atoms, 72 k-points, 209 bands, k·p interpolation between the k-points, spin-polarised): 2.2 min on 16 vCPUs (AMD EPYC).", "r²SCAN+rVV10 single point with independent-particle optics (44 atoms, 72 k-points, 1 k-point for the optics, 71 empty bands, spin-polarised): 2.1 min on 16 vCPUs (Intel Xeon).", "Together these used 88 vCPU-minutes."]}}